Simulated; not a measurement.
{"formula": "Ti2CdC", "space_group": "P6_3/mmc", "property": "Raman spectrum", "method": {"name": "harmonic modes at Γ, from force constants by perturbation theory in r²SCAN", "program": "The DFT code, with our own scripts for the modes and their symmetries", "known_error": "In our tests on 8 metals, half of 23 measured Raman lines were met within 2.1%, but three were 13 to 15% off."}, "notes": ["The lines' areas aren't calculated.", "The k-points can move a metal's low modes far: in our tests a denser mesh raised one by half in one metal, and made a large imaginary one real in another.", "The remaining notes are on the crystal's structure and ground state.", "A real form can lie above another if it is made at high pressure or temperature. DFT can also misrank two forms, as r²SCAN puts rutile above anatase, and hcp Co above bcc."], "caution": "Some of these results are doubtful; see the notes after them.", "structure": {"cell": {"a": 3.087, "c": 14.459}, "sites": [["Ti", "4f", "1/3", "2/3", 0.578], ["Cd", "2c", "1/3", "2/3", 0.25], ["C", "2a", 0, 0, 0]], "relaxed_in": "r²SCAN", "starting_structure": "a calculated one from the Materials Project"}, "values": {"lines_allowed_by_symmetry": 4, "strongest_line_cm-1": null, "strongest_line_percent_of_area": null, "strongest_line_efficiency_1e-9_per_cm_per_sr": null, "total_efficiency_1e-9_per_cm_per_sr": null, "lines": [{"frequency_cm-1": 63, "symmetry": "E2g", "kinetic_energy_and_motion": "Cd 100%"}, {"frequency_cm-1": 253, "symmetry": "E1g", "kinetic_energy_and_motion": "Ti 100%"}, {"frequency_cm-1": 257, "symmetry": "E2g", "kinetic_energy_and_motion": "Ti 100%"}, {"frequency_cm-1": 360, "symmetry": "A1g", "kinetic_energy_and_motion": "Ti 100%"}], "optical_modes_by_where_symmetry_allows_them": {"Raman": "A1g + E1g + 2E2g", "infrared": "2A2u + 2E1u", "neither Raman nor infrared": "2B1g + 2B2u + 2E2u"}}, "ground_state": {"method": "r²SCAN", "program": "dft", "energy_above_hull_meV_per_atom": 14, "magnetic_order": "none"}, "notes_on_the_results": {"notes": ["In r²SCAN the crystal has no gap, so any laser would be in resonance.", "A separate calculation of its harmonic spectrum, by frozen waves, found no imaginary mode at its own wavevectors.", "The remaining notes are on the crystal's structure and ground state.", "The crystal lies 14 meV per atom above another structure of this formula, one from Alexandria in space group R-3m."]}, "run_times": {"this_property": ["r²SCAN DFPT Γ-point phonons with their ground state (8 atoms, 1,024 k-points): 5.3 min on 16 vCPUs (Intel Xeon)."]}}